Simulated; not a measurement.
{"formula": "Rb2K3AuP2", "space_group": "P6_3/mmc", "property": "orbital make-up of the electronic states", "method": {"name": "r²SCAN+rVV10, with Löwdin's projections of the states", "program": "our DFT code", "known_error": "In our tests on 61 crystals, our DFT code and VASP agreed within 0.05 eV on a centre and 1 point on a share nine times in ten, but another choice of orbitals often changes a share by 10 to 60% of itself, and typically moves a centre by 0.1 eV, or by 0.3 for an early metal's d and 0.7 for a metal's p."}, "notes": ["Our DFT code projects the states on free atoms' orbitals, made orthogonal by Löwdin's method, and our own script averages over energy, so counts and shares are approximate.", "A shell's centre is the mean energy of the middle 80% of its filled states, over all its element's atoms, and its marks are the means around their 10% and 90% points. Its count includes its share of the bonds, so a formally empty shell has one too.", "Energies are from the valence-band top, and states are counted down to −12 eV, or −17 for Rb 4p, K 3p and P 3p. A shell may have gaps between its marks, so its centre is a mean and needn't be a level. Weight in a distant band can pull a mark far out, and the centre too.", "The shares of the highest filled and the lowest empty state are means over any states that are degenerate with them. Those within 0.3 eV can differ, since a flatter band nearby can outweigh that state.", "These states are calculated without spin–orbit coupling, which would split Au 5d and Rb 4p."], "caution": "Some of these results are doubtful; see the notes after them.", "values": {"filled_shells": {"Rb 4p": {"electrons_per_atom": 6.0, "centre_eV": -12.43, "lower_mark_eV": -12.7, "upper_mark_eV": -12.2}, "K 3p": {"electrons_per_atom": 6.0, "centre_eV": -15.15, "lower_mark_eV": -15.5, "upper_mark_eV": -14.9}, "Au 5d": {"electrons_per_atom": 9.7, "centre_eV": -4.18, "lower_mark_eV": -4.6, "upper_mark_eV": -3.4}, "P 3p": {"electrons_per_atom": 4.6, "centre_eV": -1.19, "lower_mark_eV": -3.7, "upper_mark_eV": -0.2}}, "shares_within_0.3_eV_of_the_valence_band_top_percent": {"P 3p": 81, "Au 5d": 9, "the rest": 9}, "shares_within_0.3_eV_of_the_conduction_band_bottom_percent": {"P 3p": 7, "Au 5d": 3, "the rest": 90}, "shares_of_the_highest_filled_state_percent": {"P 3p": 85, "Au 5d": 9, "the rest": 5}, "shares_of_the_lowest_empty_state_percent": {"Au 5d": 4, "the rest": 96}}, "structure": {"cell": {"a": 5.641, "c": 19.266}, "sites": [["Rb", "4f", "1/3", "2/3", 0.0492], ["K", "2c", "1/3", "2/3", 0.25], ["K", "4e", 0, 0, 0.1512], ["Au", "2d", "1/3", "2/3", 0.75], ["P", "4f", "1/3", "2/3", 0.6263]], "relaxed_in": "r²SCAN+rVV10", "starting_structure": "a calculated one, made by putting other elements into a structure from the Materials Project or the Crystallography Open Database and relaxing it with the learned potential PET-OMat"}, "ground_state": {"method": "r²SCAN+rVV10", "program": "our DFT code", "energy_above_hull_meV_per_atom": 0, "magnetic_order": "none"}, "notes_on_the_results": {"notes": ["The highest energy at which Rb 4p holds most of the states is −12.22 eV, and the next band begins 2.45 eV above that. The highest energy at which K 3p holds most of the states is −14.92 eV, and the next band begins 2.20 eV above that.", "The rest of the states lies in shells that aren't named, such as most elements' outer s, or in no orbital, as between the atoms. At the conduction-band bottom it is so large that the named shells are a poor description. Most metals' empty p shells aren't projected on, so their neighbours' counts and shares take in part of that weight.", "The remaining notes are on the crystal's structure and ground state.", "At its size, the gap in r²SCAN+rVV10 is typically 20 to 40% too narrow, by our tests, and can be under half the real one."]}, "run_times": {"this_property": ["Our DFT code, r²SCAN+rVV10 single point with density of states (16 atoms, 108 k-points, 432-point k-mesh for the density of states): 48 s on 16 vCPUs (Intel Xeon)."]}}